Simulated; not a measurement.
{"formula": "Ba3ScTi2O8", "space_group": "P-3m1", "property": "magnetic moments under pressure", "method": {"name": "r²SCAN+U (U = 1.4 eV on Ti), from cells of slightly less and more volume with the shape and atoms relaxed, at 0 K", "program": "dft", "known_error": "In our tests of r²SCAN on three strongly magnetic metals, the net moment's fall with pressure was within 12% of the measured one in two of them, but three times too small in YFe₂, and in 29 crystals whose d ln m/d ln V was 1 or more, another meta-GGA found no magnetic order in half, and typically differed by a factor of two in the rest."}, "notes": ["The remaining notes are on the crystal's structure and ground state.", "r²SCAN+U can choose the wrong magnetic order, or give one to a crystal that really has none."], "caution": "Some of these results are doubtful; see the notes after them.", "structure": {"cell": {"a": 5.851, "c": 7.506}, "sites": [["Ba", "1a", 0, 0, 0], ["Ba", "2d", "1/3", "2/3", 0.3484], ["Sc", "1b", 0, 0, 0.5], ["Ti", "2d", "1/3", "2/3", 0.7819], ["O", "2d", "1/3", "2/3", 0.0197], ["O", "6i", 0.1665, 0.8335, 0.6756]], "relaxed_in": "r²SCAN+U (U = 1.4 eV on Ti)", "starting_structure": "a calculated one from the Alexandria database"}, "values": {"log_moment_slope_with_log_volume": 0.19, "hydrostatic_bulk_modulus_GPa": 94.2}, "ground_state": {"method": "r²SCAN+U", "program": "dft", "energy_above_hull_meV_per_atom": 95, "magnetic_order": "ferromagnetic", "kind_of_order_is_decided_in_this_method": false}, "notes_on_the_results": {"notes": ["With 2% less and more volume (steps of 0.02 in ln V), and the shape and atoms relaxed, in the same magnetic order, the pressure changes by +1.96 and −1.81 GPa, which is a bulk modulus of 94.2 GPa. Each 1% of volume changes a by 0.38% and c by 0.24%.", "The integral of the spin density's size, which is 0.09 μB per atom, changes by −0.37% when squeezed and by +0.37% when stretched, so d ln m/d ln V is 0.19. The net moment doesn't change.", "Its elastic constants didn't settle whether the structure is mechanically stable, and these results are for it with its symmetry kept.", "The remaining notes are on the crystal's structure and ground state.", "The lowest calculated mixture of competing phases rests on the fitted energy of Ti, with which that metal's compounds are usually off by 0.1 eV for each of its atoms, and seldom by over 0.3. Alloys and other metal-rich compounds of Ti are left out in r²SCAN+U, and one of them might lower the mixture.", "The magnetic order is undecided, since the lowest states are too close to rank with confidence.", "The Sc and Ti ions lie on a symmetry axis and, by a rough count from the net moment, may have their d level partly filled, and no run started from a Jahn–Teller distortion that alternates from ion to ion. So r²SCAN+U could have missed a gap that needs such a distortion, or an order of the orbitals or charges.", "The ground state's Fermi level lies about 0.5 eV above a gap of about 4.2 eV, with 1 electron between them for every 14 atoms.", "The crystal comes out as a metal with its U, which suits insulators: a U favours moments, and an order of charges or orbitals that would open a gap can be missed."]}, "run_times": {"this_property": ["r²SCAN+U relaxation in a fixed cell, 5 runs (14 atoms, 525 k-points, spin-polarised): from 13 s (1 step) to 82 s (5 steps) on 16 vCPUs, summing to 3.8 min."]}}